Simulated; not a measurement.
{"formula": "SrFeO2", "space_group": "P4/mmm", "property": "phonon spectrum", "method": {"name": "harmonic phonons by finite displacements in r²SCAN+U", "program": "The DFT code for the forces and phonopy 4.13 for the interpolation, with our own scripts for the force constants and sums", "known_error": "In our tests of r²SCAN on magnetic insulators, mostly with a U, the highest optical frequency at Γ, without any longitudinal shift, was typically 1% from the measured one and at worst 35% (17 crystals), and the entropy, which lacks the spins' part, up to 22% too low (4)."}, "notes": ["The force constants are from frozen waves at 7 distinct wavevectors, on a superlattice that is at least 10 Å across.", "The LO–TO splitting is from Born charges and ε∞ found by perturbation theory with PBEsol+U, on the crystal as relaxed in PBEsol+U, with a U of 3.5 eV on Fe, so the longitudinal modes and the highest frequency are less sure than the rest.", "The optical frequencies at Γ are without the shift of the longitudinal modes.", "The sums over the modes are given whether or not the crystal survives to each temperature, and leave out anharmonicity, thermal expansion and the spins' part.", "An instability between the calculated wavevectors could be missed, as could a weak one to a uniform strain.", "The Debye temperature is that of a Debye spectrum with the same mean frequency, and can lie far from the usual one, which rests on the sound waves.", "The dispersion's lines are in the reciprocal axes of the conventional cell, and run from Γ up to the wave that doubles the primitive cell. A point with * is interpolated, which is least sure for the lowest branches, and can make a real mode imaginary. At ζ = 0 the longitudinal modes have their shift for that direction.", "The remaining notes are on the crystal's structure and ground state.", "In our tests on oxides, the gap in r²SCAN with a U missed measured ones by 0.5 eV on average, and was about as often too wide as too narrow.", "r²SCAN+U can choose the wrong magnetic order, or give one to a crystal that really has none."], "caution": "The crystal's structure or ground state is in some doubt; see the notes after the results.", "structure": {"cell": {"a": 4.006, "c": 3.456}, "sites": [["Sr", "1a", 0, 0, 0], ["Fe", "1d", 0.5, 0.5, 0.5], ["O", "2e", 0, 0.5, 0.5]], "relaxed_in": "r²SCAN+U (U = 2.5 eV on Fe)", "starting_structure": "a measured one from the Crystallography Open Database"}, "values": {"has_imaginary_modes": false, "highest_frequency_cm-1": 651, "optical_frequencies_at_gamma_cm-1": [103, 156, 183, 183, 282, 296, 296, 520, 520], "highest_longitudinal_frequency_at_gamma_cm-1": 622, "frequencies_at_zone_boundary_cm-1": {"R": [91, 119, 158, 178, 178, 271, 275, 293, 356, 368, 488, 519], "X": [95, 125, 135, 167, 172, 175, 257, 266, 336, 440, 501, 582], "M": [107, 131, 131, 193, 193, 198, 215, 297, 309, 309, 488, 648], "Z": [120, 120, 139, 139, 146, 220, 236, 311, 311, 367, 514, 514], "A": [142, 142, 170, 179, 182, 234, 234, 283, 284, 284, 429, 610]}, "dispersion_cm-1": {"(ζ, 0, 0)": {"ζ = 0": [0, 0, 0, 103, 156, 183, 190, 282, 296, 405, 520, 622], "ζ = 1/8*": [32, 47, 68, 112, 155, 182, 200, 279, 302, 409, 518, 618], "ζ = 1/4*": [62, 87, 124, 130, 153, 180, 225, 272, 315, 420, 512, 606], "ζ = 3/8*": [85, 115, 137, 160, 160, 177, 253, 262, 330, 434, 504, 590], "ζ = 1/2": [95, 125, 135, 167, 172, 175, 257, 266, 336, 440, 501, 582]}, "(ζ, ζ, 0)": {"ζ = 0": [0, 0, 0, 103, 156, 183, 190, 282, 296, 405, 520, 622], "ζ = 1/8*": [39, 45, 106, 120, 154, 191, 198, 276, 293, 420, 495, 632], "ζ = 1/4*": [80, 84, 150, 153, 154, 226, 227, 258, 287, 426, 453, 648], "ζ = 3/8*": [104, 116, 139, 166, 183, 229, 231, 284, 296, 340, 480, 650], "ζ = 1/2": [107, 131, 131, 193, 193, 198, 215, 297, 309, 309, 488, 648]}, "(0, 0, ζ)": {"ζ = 0": [0, 0, 0, 103, 183, 183, 195, 296, 296, 363, 520, 520], "ζ = 1/8*": [44, 44, 65, 133, 178, 178, 196, 299, 299, 365, 519, 519], "ζ = 1/4*": [81, 81, 116, 166, 166, 185, 199, 304, 304, 367, 516, 516], "ζ = 3/8*": [107, 107, 141, 150, 150, 212, 223, 309, 309, 367, 514, 514], "ζ = 1/2": [120, 120, 139, 139, 146, 220, 236, 311, 311, 367, 514, 514]}}, "density_of_states": {"bin_width_cm-1": 40, "percent_of_modes": [0, 1, 10, 14, 16, 10, 10, 10, 4, 3, 5, 4, 3, 2, 3, 3, 1]}, "mean_frequency_cm-1": 266, "mean_frequency_by_element_cm-1": {"Sr": 142, "Fe": 220, "O": 352}, "debye_temperature_of_the_mean_frequency_K": 511, "widest_gap_cm-1": 0, "zero_point_energy_meV_per_atom": 49.5, "vibrational_free_energy_meV_per_atom": {"50 K": 49, "100 K": 47, "200 K": 36, "298 K": 15, "600 K": -89, "1000 K": -283}, "vibrational_entropy_J_per_K_mol_atoms": {"50 K": 1.3, "100 K": 6.2, "200 K": 16.3, "298 K": 24.3, "600 K": 40.3, "1000 K": 52.7}, "isochoric_heat_capacity_J_per_K_mol_atoms": {"50 K": 3.7, "100 K": 10.7, "200 K": 18.3, "298 K": 21.3, "600 K": 23.9, "1000 K": 24.6}, "isochoric_specific_heat_at_298_K_J_per_g_K": 0.486, "mean_on_site_force_constant_N_per_m": {"Sr": 118, "Fe": 186, "O": 136}, "rms_displacement_along_one_axis_at_298_K_Å": {"Sr": 0.076, "Fe": 0.071, "O": 0.089}, "rms_displacement_along_one_axis_at_0_K_Å": {"Sr": 0.039, "Fe": 0.04, "O": 0.06}, "rms_displacement_by_axis_at_298_K_Å": {"Sr": {"c": 0.075, "perpendicular to c": 0.077}, "Fe": {"c": 0.083, "perpendicular to c": 0.064}, "O": {"c": 0.111, "perpendicular to c": 0.075}}}, "ground_state": {"method": "r²SCAN+U", "program": "dft", "energy_above_hull_meV_per_atom": 26, "magnetic_order": "antiferromagnetic"}, "notes_on_the_results": {"notes": ["The zone's boundary is listed only where a wave doubles the cell. The softest mode there has 52% of its kinetic energy on Sr and 45% on Fe. Fe moves furthest.", "The spectrum has no gap wider than 6 cm⁻¹.", "The forces are those of its calculated antiferromagnetic order at 0 K.", "The remaining notes are on the crystal's structure and ground state.", "The lowest calculated mixture of competing phases rests on the fitted energy of Fe, with which that metal's compounds are usually off by 0.1 eV for each of its atoms, and seldom by over 0.3. Alloys and other metal-rich compounds of Fe are left out in r²SCAN+U, and one of them might lower the mixture."]}, "run_times": {"this_property": ["r²SCAN+U single point (8 atoms, 6×6×6 k-mesh, spin-polarised): 9 s on 4 vCPUs (AMD EPYC).", "r²SCAN+U single point, 20 runs (spin-polarised): from 9 s (8 atoms, 6×6×6 k-mesh) to 32 s (16 atoms, 108 k-points) on 16 vCPUs (AMD EPYC), summing to 6.3 min.", "PBEsol+U single point, 6 runs (8 atoms, spin-polarised): from 6 s (5×5×5 k-mesh) to 13 s (8×8×8 k-mesh) on 4 vCPUs (AMD EPYC), summing to 49 s.", "PBEsol+U search for the lowest filling of the orbitals, 2 runs (8 atoms, 3×3×3 k-mesh, spin-polarised, light settings): 3 to 4 s each on 4 vCPUs (AMD EPYC).", "PBEsol+U relaxation (8 atoms, 192 k-points, spin-polarised, 5 steps): 16 s on 4 vCPUs (AMD EPYC).", "PBEsol+U single point with band energies, 2 runs (8 atoms, 7×7×7 k-mesh, spin-polarised): 10 s (bands at 15 k-points) and 19 s (bands at 107 k-points) on 4 vCPUs (AMD EPYC).", "PBEsol+U DFPT permittivity and Born charges with their ground state (8 atoms, 192 k-points, 8×8×8 k-mesh for the field's response in a reduced basis, 768-point k-mesh for the sum of the electric susceptibility, spin-polarised): 2.0 min on 16 vCPUs (AMD EPYC).", "phonopy, phonon spectrum and thermal properties from given force constants (4 atoms): 2 s on 4 vCPUs (AMD EPYC).", "phonopy, phonon density of states from given force constants (4 atoms): 2 s on 4 vCPUs (AMD EPYC).", "phonopy, phonon dispersion from given force constants (4 atoms): 1 s on 4 vCPUs (AMD EPYC).", "Together these used 2.3 vCPU-hours."]}}